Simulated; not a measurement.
{"formula": "Rb2NaAlF6", "space_group": "Fm-3m", "property": "refractive index and optical absorption", "method": {"name": "r²SCAN by independent particles, moved to HSE06's gap, without excitons, local fields, phonons or spin–orbit coupling", "program": "dft", "known_error": "In our tests on 54 crystals with direct gaps over 1.2 eV, it missed the refractive index measured below the gap by 3% on average, while Abbe numbers were about a quarter too high, and absorption near the edge was often only half the measured."}, "notes": ["The onsets rest on HSE06's gap, which is too narrow in such halides, and leave out excitons, which lower a real edge and so take back part of that error. In our tests on five, that gap lay from 1.5 eV under the measured edge of absorption to 0.3 above it.", "The remaining notes are on the crystal's structure and ground state.", "The gap of a halide in r²SCAN is typically 25 to 35% too narrow, by our tests."], "structure": {"cell": {"a": 8.271}, "sites": [["Rb", "8c", 0.25, 0.25, 0.25], ["Na", "4a", 0, 0, 0], ["Al", "4b", 0.5, 0.5, 0.5], ["F", "24e", 0.2794, 0, 0]], "relaxed_in": "r²SCAN", "starting_structure": "a calculated one from the Materials Project"}, "values": {"refractive_index_at_long_wavelengths": 1.42, "electronic_permittivity": 2.03, "refractive_index_at_589_nm": 1.43, "abbe_number": 120, "onset_of_direct_absorption_at_1_per_μm_eV": 9.82, "onset_above_band_gap_eV": 0.36, "onset_of_direct_absorption_at_10_per_μm_eV": 10.31, "direct_absorption_at_589_nm_per_μm": 0, "efficiency_of_an_ideal_solar_cell_0.5_μm_thick_by_direct_absorption_percent": 0.0}, "ground_state": {"method": "r²SCAN", "program": "dft", "energy_above_hull_meV_per_atom": 0, "magnetic_order": "none"}, "notes_on_the_results": {"notes": ["Every transition is moved up by 1.30 eV, which makes the least direct gap 9.46 eV, as in HSE06. That is also its band gap.", "The transition across r²SCAN's least direct gap, at Γ, is forbidden or nearly so: its Kane energy 2|p|²/m is under 0.01 eV. The first transition at that point whose mean Kane energy is 1 eV or more lies 0.36 eV higher.", "Direct absorption that is under 1 per μm, but can still matter in a thick piece, begins at the least direct gap of 9.46 eV.", "Up to 16 eV, the mean ε₂, smoothed, has peaks of 2.2 at 13.0 eV, 2.1 at 13.8 eV and 1.4 at 15.3 eV."]}, "run_times": {"this_property": ["HSE06 single point (10 atoms, 4×4×4 k-mesh): 7 s on 16 vCPUs (AMD EPYC).", "r²SCAN single point with independent-particle optics, 2 runs (10 atoms, 5×5×5 k-mesh): 6 s (1 k-point for the optics, 25 empty bands) and 28 s (38 empty bands) on 4 vCPUs (AMD EPYC).", "Together these used 4.1 vCPU-minutes."]}}